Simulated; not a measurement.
{"formula": "Al(OH)2I·2H2O", "space_group": "C2/c", "property": "Bader charges", "method": {"name": "r²SCAN+rVV10, with Bader's analysis of the density", "program": "our DFT code", "known_error": "In our tests on over 100 crystals, our DFT code's and VASP's mean charges of an element differed by 0.01 e in the median, and by about 0.3 e at most, in perchlorates, where our DFT code's match a calculation with all the electrons."}, "notes": ["Sites are numbered by element in the order of the structure's list, and are given only where an element's atoms differ by 0.05 e or more.", "A Bader charge is not an oxidation state: in a salt it's usually smaller, and in an alloy it also counts how the atoms share the space.", "Our own script averages the atoms' charges, and gives any maximum of the density on a bond between two like atoms of a non-metal or metalloid to those atoms.", "The values leave out spin–orbit coupling.", "The remaining notes are on the crystal's structure and ground state.", "The gap in r²SCAN+rVV10 is typically 20 to 30% too narrow, by our tests.", "With spin–orbit coupling a gap in r²SCAN+rVV10 is usually too narrow, so it needn't be nearer the real one than the gap without."], "structure": {"cell": {"a": 9.546, "b": 13.448, "c": 5.171, "beta": 121.73}, "sites": [["Al", "4e", 0, 0.0489, 0.25], ["O", "8f", 0.122, 0.0396, 0.6691], ["O", "8f", 0.1388, 0.1605, 0.2744], ["H", "8f", 0.0899, 0.2127, 0.1188], ["H", "8f", 0.2239, 0.0721, 0.8126], ["H", "8f", 0.2455, 0.1457, 0.2998], ["I", "4e", 0, 0.6468, 0.25]], "relaxed_in": "r²SCAN+rVV10", "starting_structure": "a measured one from the Crystallography Open Database"}, "values": {"mean_charges_e": {"Al": 2.61, "O": -1.39, "H": 0.6, "I": -0.67}, "charges_of_unlike_sites_e": {"O1": -1.49, "O2": -1.3}, "mean_basin_volumes_Å3": {"Al": 3.1, "O": 16.7, "H": 2.4, "I": 55.8}}, "ground_state": {"method": "r²SCAN+rVV10", "program": "our DFT code", "energy_above_hull_meV_per_atom": 0, "magnetic_order": "none"}, "run_times": {"this_property": ["Our DFT code, r²SCAN+rVV10 single point with Bader charges (24 atoms, 135 k-points): 13 s on 16 vCPUs (AMD EPYC)."]}}